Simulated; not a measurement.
{"formula": "LaAgSe2", "space_group": "P2_1/c", "property": "band gap", "method": {"name": "HSE06, without phonons or spin–orbit coupling, but for the values that name the coupling", "program": "dft", "known_error": "In our tests on 80 compounds of Cu or Ag, HSE06 missed the measured gap by 0.35 eV on average, and was usually too narrow."}, "structure": {"cell": {"a": 7.015, "b": 7.709, "c": 7.458, "beta": 98.64}, "sites": [["Ag", "4e", 0.0821, 0.1635, 0.0457], ["La", "4e", 0.306, 0.5474, 0.2017], ["Se", "4e", 0.104, 0.6057, 0.794], ["Se", "4e", 0.4343, 0.2312, 0.9945]], "relaxed_in": "r²SCAN+rVV10", "starting_structure": "a calculated one from the Alexandria database"}, "values": {"band_gap_eV": 1.75, "gap_type": "direct", "valence_top_at": "Γ", "conduction_bottom_at": "Γ", "least_direct_gap_eV": 1.75, "band_gap_with_spin_orbit_eV": 1.7}, "ground_state": {"method": "r²SCAN+rVV10", "program": "dft", "energy_above_hull_meV_per_atom": 0, "band_gap_eV": 1.34, "magnetic_order": "none"}, "notes_on_the_results": {"notes": ["The gap with spin–orbit coupling is HSE06's, less the 0.05 eV that the coupling takes from the gap in r²SCAN on this structure."]}, "run_times": {"this_property": ["HSE06 single point with band energies (16 atoms, 40 k-points, bands at 1 k-point): 39 s on 32 vCPUs (AMD EPYC).", "r²SCAN single point (16 atoms, 24 k-points): 16 s on 4 vCPUs (AMD EPYC).", "r²SCAN single point (16 atoms, 96 k-points): 12 s on 16 vCPUs (AMD EPYC).", "r²SCAN single point with band energies (16 atoms, 24 k-points, bands at 80 k-points): 18 s on 16 vCPUs (AMD EPYC).", "r²SCAN single point with band energies (16 atoms, 24 k-points, bands at 5 k-points): 14 s on 4 vCPUs (AMD EPYC).", "r²SCAN+SOC single point with band energies (16 atoms, 24 k-points, with a search for the band edges over many further k-points): 28 s on 16 vCPUs (AMD EPYC).", "Together these used 38 vCPU-minutes.", "Of these, the runs added for a study of the band edges with spin–orbit coupling (methods run: r²SCAN, r²SCAN+SOC) used 17 vCPU-minutes.", "A calculation may also rest on runs that weren't added for it."]}}